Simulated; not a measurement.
{"material": "amorphous Hf₈₉La₁₁ oxynitride with 5% N", "family": "amorphous high-κ oxides", "design": {"base": "Hf", "second": "La", "second_percent": 11, "third": null, "third_percent": 0, "fourth": null, "fourth_percent": 0, "nitrogen": 5}, "nominal_atomic_percent": {"Hf": 30.72, "La": 3.8, "N": 3.27, "O": 62.21}, "method": "One cell of this glass, which learned potentials quenched from the melt and DFT then relaxed. One cell's values scatter about the glass's. Springs kept the hot anions from pairing. So fast a quench leaves more disorder than a real glass has, and the composition may really crystallise or unmix. VASP then calculated the cells in r²SCAN+rVV10 at one k-point, without spin. A learned potential proposes how the ions follow a strain or a field, and directions in which it slides are pinned. That can leave one cell's modulus a fifth too high. The moduli are Voigt's averages, an upper bound. Neighbours are counted within 1.32 times the cation's usual distance to its three nearest anions, and their means are over the cations. The mean bond length averages each kind of bond's median. The formation energy is from the elements' crystals and molecules, with no correction. The electrons' responses are plain r²SCAN's. The spectrum is of independent electrons on a finer mesh, with the empty bands raised by HSE06's shift. Tauc's line is fitted where α is 30,000 to 200,000 per cm, and no gap is given where it ends well below the cells' lowest transitions. The index is at 633 nm, from ε∞ in a finite field, with that spectrum's dispersion.", "check_against_measurements": {"summary": "Against measurements on dense films and bulk glasses of oxides and oxynitrides, this method's mean error, and its root-mean-square error in a change, were: density 1% low and 5% (45 cases); Young's modulus 18% low and 21% (29 cases); index 1% high and 3% (34 cases); dielectric constant κ 3% low and 37% (76 cases); Tauc gap 13% low and 23% (31 cases, and 1 with no value). Over amorphous materials of all sorts, they were 1% high and 2% for 50 bond lengths, and 1% high and 13% for 53 coordination numbers. No formation energy or thermal conductivity was compared.", "properties": {"density": {"bar": "met", "least_change_taken_as_resolved": "12%"}, "Young's modulus": {"bar": "missed, with an error in a change of 21% (23% among films), against a bar of 11% and 64% for predicting no change", "least_change_taken_as_resolved": "26%"}, "refractive index": {"bar": "missed, with an error in a change of 4.1% among films, against a bar of 3.5% and 19% for predicting no change", "least_change_taken_as_resolved": "7%"}, "dielectric constant κ": {"bar": "missed, with an error in a change of 37% (45% among films), against a bar of 15% and 90% for predicting no change", "least_change_taken_as_resolved": "57%"}, "Tauc gap": {"bar": "missed, with an error in a change of 23%, against a bar of 9% and 39% for predicting no change", "least_change_taken_as_resolved": "26%"}, "mean bond length": {"bar": "missed, with an error in a change of 2.7% among films, against a bar of 2% and 22% for predicting no change", "least_change_taken_as_resolved": "4%"}, "mean coordination number": {"bar": "missed, with an error in a change of 13% (15% among films), against a bar of 10% and 69% for predicting no change", "least_change_taken_as_resolved": "17%"}}}, "atoms_in_the_cell": {"Hf": 31, "La": 3, "N": 3, "O": 62}, "density_g_per_cm3": 9.346, "youngs_modulus_gpa": 159.457, "mean_coordination": 6.471, "mean_bond_length_angstrom": 2.152, "formation_energy_ev_per_atom": -3.665, "static_dielectric_constant": 19.9, "refractive_index": 2.127, "tauc_gap_ev": 4.958, "bulk_modulus_gpa": 140.075, "shear_modulus_gpa": 60.849, "electronic_dielectric_constant": 4.383, "hse06_gap_between_levels_at_gamma_ev": 5.051, "failures": [], "structure_from_the_learned_potential": {"cubic_cell_side_angstrom": 10.849, "positions_angstrom": {"Hf": [[10.16, 4.01, 6.945], [7.514, 1.563, 6.125], [9.363, 2.767, 9.843], [10.026, 2.535, 4.017], [5.278, 4.412, 4.966], [8.453, 5.864, 4.649], [4.124, 3.552, 10.562], [9.051, 8.503, 3.323], [1.164, 2.615, 1.156], [4.447, 0.8, 7.828], [6.904, 3.801, 1.455], [2.766, 5.309, 2.992], [4.134, 10.234, 4.757], [2.388, 3.942, 6.054], [0.885, 7.933, 0.606], [4.006, 2.197, 2.909], [10.396, 10.214, 6.187], [6.968, 9.231, 5.818], [10.17, 10.691, 0.556], [4.356, 6.813, 10.706], [4.812, 6.925, 7.06], [1.313, 7.62, 5.23], [10.17, 5.299, 1.962], [7.78, 7.222, 0.732], [6.58, 3.731, 8.28], [5.275, 7.634, 3.026], [7.205, 0.432, 2.643], [6.658, 1.218, 10.245], [1.202, 4.959, 9.655], [1.236, 10.756, 3.422], [1.478, 1.504, 8.661]], "La": [[2.063, 8.837, 8.367], [4.046, 10.288, 0.583], [8.31, 6.849, 7.956]], "N": [[5.056, 2.597, 9.027], [3.411, 3.577, 4.319], [10.642, 4.054, 0.133]], "O": [[5.463, 5.01, 0.328], [1.769, 5.738, 4.707], [5.386, 0.845, 3.538], [6.1, 3.043, 6.32], [7.875, 2.107, 1.667], [3.109, 5.341, 10.087], [2.816, 8.325, 0.024], [0.668, 10.809, 7.687], [1.196, 6.19, 1.766], [2.883, 0.864, 4.159], [8.856, 4.299, 3.327], [4.344, 9.358, 2.79], [10.649, 9.288, 4.294], [2.745, 2.253, 7.248], [2.6, 1.12, 1.694], [2.979, 3.708, 1.635], [0.695, 6.835, 9.738], [8.843, 3.093, 5.748], [0.122, 0.842, 4.905], [8.243, 5.303, 0.965], [7.395, 7.055, 2.972], [0.076, 9.356, 10.204], [5.575, 10.766, 9.185], [5.844, 7.85, 0.882], [5.831, 3.657, 3.154], [0.84, 9.636, 1.776], [8.472, 10.538, 6.526], [10.552, 2.481, 8.26], [2.292, 9.18, 4.404], [9.701, 7.516, 1.401], [8.307, 1.282, 4.191], [5.85, 0.223, 6.131], [6.301, 10.76, 0.893], [8.462, 7.943, 5.332], [5.18, 8.384, 5.122], [0.506, 3.367, 5.413], [4.065, 5.01, 6.598], [4.461, 6.067, 4.046], [4.218, 7.603, 8.824], [5.209, 2.306, 0.942], [0.228, 8.367, 6.749], [2.956, 0.24, 9.25], [6.129, 5.673, 8.276], [1.153, 4.721, 7.681], [7.668, 1.89, 8.116], [8.799, 10.003, 1.909], [6.483, 8.127, 7.351], [0.482, 3.752, 2.759], [10.784, 1.277, 2.31], [8.759, 4.392, 8.463], [2.183, 2.982, 10.065], [0.322, 1.389, 10.529], [3.495, 10.263, 6.713], [7.214, 9.547, 3.784], [8.196, 7.854, 9.865], [10.084, 6.669, 3.68], [3.801, 6.669, 1.852], [6.694, 5.744, 5.584], [7.362, 3.246, 10.268], [2.798, 7.484, 6.557], [8.688, 0.826, 10.311], [9.647, 5.775, 6.228]]}}, "structure_relaxed_by_dft": {"cubic_cell_side_angstrom": 10.746, "positions_angstrom": {"Hf": [[9.867, 4.024, 6.962], [7.513, 1.679, 6.062], [9.305, 2.521, 9.781], [9.984, 2.609, 3.967], [5.189, 4.289, 4.911], [8.375, 5.688, 4.764], [4.056, 3.403, 10.493], [8.969, 8.349, 3.365], [1.019, 2.493, 1.201], [4.511, 0.878, 7.793], [7.025, 3.921, 1.488], [2.694, 5.153, 2.924], [4.0, 9.994, 4.698], [2.29, 3.972, 6.053], [0.979, 7.753, 0.549], [3.89, 2.045, 2.907], [10.316, 10.174, 6.067], [6.969, 9.132, 5.99], [9.752, 10.105, 0.094], [4.434, 6.555, 10.274], [4.893, 6.846, 6.898], [1.244, 7.457, 5.18], [10.002, 5.338, 1.78], [7.735, 7.562, 0.73], [6.629, 3.963, 8.301], [5.154, 7.359, 2.779], [7.116, 0.372, 2.7], [6.468, 1.234, 10.385], [1.08, 4.686, 9.492], [1.144, 10.625, 3.223], [1.501, 1.456, 8.636]], "La": [[2.195, 8.815, 8.191], [3.999, 10.064, 0.538], [9.104, 7.234, 8.113]], "N": [[5.22, 2.542, 9.014], [3.345, 3.457, 4.324], [10.415, 3.858, 0.24]], "O": [[5.41, 4.741, 0.433], [1.714, 5.596, 4.666], [5.308, 0.722, 3.62], [6.064, 3.06, 6.406], [7.595, 1.983, 1.507], [2.997, 5.176, 9.894], [2.841, 8.06, 10.623], [0.574, 0.087, 7.59], [1.209, 6.115, 1.779], [2.782, 0.76, 4.123], [8.575, 4.305, 2.935], [4.343, 9.12, 2.771], [10.574, 9.154, 4.231], [2.756, 2.314, 7.3], [2.409, 0.934, 1.732], [2.893, 3.535, 1.657], [0.271, 6.45, 9.846], [8.593, 3.628, 5.398], [0.099, 0.846, 4.791], [8.097, 5.595, 0.7], [7.242, 7.127, 2.84], [0.267, 9.015, 9.766], [5.512, 10.649, 9.209], [5.718, 7.713, 0.672], [5.779, 3.564, 3.082], [0.679, 9.525, 1.532], [8.464, 10.54, 6.569], [0.057, 2.964, 8.482], [2.231, 8.987, 4.241], [9.713, 7.463, 1.42], [8.194, 1.479, 4.178], [5.96, 0.323, 6.329], [6.208, 10.487, 1.02], [8.393, 7.793, 5.33], [5.222, 8.339, 5.278], [0.393, 3.239, 5.538], [4.019, 4.977, 6.528], [4.381, 5.967, 3.999], [4.247, 7.696, 8.582], [4.849, 1.931, 0.912], [0.217, 8.313, 6.731], [2.966, 0.235, 9.199], [5.623, 5.615, 8.648], [1.078, 4.95, 7.504], [8.385, 2.435, 7.738], [8.568, 9.682, 1.771], [6.774, 7.836, 7.444], [0.474, 3.793, 2.79], [10.556, 1.321, 2.38], [8.561, 4.91, 8.358], [2.101, 2.823, 10.106], [0.12, 1.151, 10.404], [3.479, 10.251, 6.645], [7.422, 9.628, 4.017], [8.438, 8.6, 9.977], [9.905, 6.482, 3.659], [3.799, 6.372, 1.655], [6.531, 5.695, 5.644], [7.413, 3.232, 10.154], [2.819, 7.422, 6.367], [8.41, 0.675, 9.985], [9.746, 5.85, 6.199]]}}, "run_times": ["melt and quench on the learned potential PET-MAD-S 1.6 (with VASP's single points, to correct its pressure), 6 runs (99 to 101 atoms): 6,794 to 8,739 s each on 4 vCPUs (AMD EPYC).", "r²SCAN+rVV10 relaxation in VASP, 6 runs (99 to 101 atoms): 507 to 7,673 s each on 16 vCPUs (AMD EPYC).", "r²SCAN response to a field in VASP, 4 runs (99 to 101 atoms): 1,934 to 3,340 s each on 16 vCPUs (AMD EPYC).", "r²SCAN+rVV10 force constants in VASP, 4 runs (99 to 101 atoms): 767 to 1,514 s each on 16 vCPUs (AMD EPYC, Intel Xeon).", "r²SCAN+rVV10 elastic constants in VASP, 6 runs (99 to 101 atoms): 1,106 to 1,808 s each on 16 vCPUs (AMD EPYC, Intel Xeon).", "HSE06 levels in VASP, 4 runs (99 to 101 atoms): 192 to 470 s each on 16 vCPUs (AMD EPYC).", "r²SCAN optical spectrum in VASP, 4 runs (99 to 101 atoms): 657 to 1,024 s each on 16 vCPUs (AMD EPYC, Intel Xeon)."]}